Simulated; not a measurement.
{"material": "amorphous Si₀.₆Hf₀.₄O₂ on Ga₂AsP", "family": "amorphous insulators on silicon, germanium and other cubic channels", "design": {"channel": "Ga2AsP", "host": "Si", "guest": "Hf", "share": 0.4, "nitrogen": 0}, "what": "one periodic stack of amorphous Si₀.₆Hf₀.₄O₂ and Ga₂AsP(001), with two interfaces", "formula": "Ga48Hf18As20O102P20Si27", "method": "A stack is periodic, with two abrupt interfaces on Ga₂AsP(001), and has no native oxide, interlayer, hydrogen or fixed charge. Both of the channel's faces end in Ga. The insulator has just enough extra anions to take the electrons of the faces' cut bonds. The channel is an unstrained, ordered cell of eight atoms, and not a random alloy. The insulator was melted and quenched between the faces by the learned potential PET-MAD, with every mass set to 25 u, under restraints that keep the channel whole, its back bonds free of anions, the anions apart and the film unpolarised. Then r²SCAN relaxed it for up to about eight steps at one k-point, with the channel's inner planes held, and lined up the two sides by the potentials at their atoms. The insulator's edges are medians over 6 cells of the glass alone, which PET-MAD quenched and r²SCAN relaxed. They are from PBE0 with 1/ε∞ of exact exchange, in one snapshot of PET-MAD's zero-point and 300 K vibrations. The channel's edges are HSE06's at r²SCAN's lattice, with the valence edge raised as spin–orbit coupling raises r²SCAN's. The code is our DFT code, but for the channel's lattice and spin–orbit shift and the glass's ε∞, which are VASP's.", "check_against_measurements": {"summary": "This method failed its check, against internal photoemission from one group on 12 channels and photoemission from seven groups on silicon. Between channels, a change in the insulator's conduction edge over the channel's valence edge was 0.68 eV off (root mean square), where 0.5 was allowed and predicting no change gives 0.70. A change of insulator was 0.69 eV off for electrons, against 0.64, and 0.87 for holes, against 0.92. Without silica, both were about twice as far off as predicting no change. Against internal photoemission, the conduction edges of insulators other than silica lay 0.5 eV too low on silicon, on average, and 0.5 eV too high on germanium. Barriers for holes were 0.7 eV too high on average, and Al₂O₃'s and HfO₂'s on silicon 0.9 to 2.3 eV too high. Nine of the alloy channels weren't compared, SiGe among them. The channel's gap, which the barrier for electrons subtracts, is unchecked, as are the density, the permittivity and the bonds.", "properties": {}}, "caveats": ["The potential feels no long-range field, and it sets where the ions near the interface end up, and so the interface's dipole. Melting eight pairs again in r²SCAN moved their mean barriers by up to 0.7 eV, and the standard errors leave that out.", "A stack has a gap if r²SCAN gives it over 0.3 eV at its one k-point. The others are averaged in, and the mean is unsound if they are the majority.", "By our own rule, a cell is partly crystallised if its cations' strongest Bragg peak is over half a perfect crystal's. Glassy ones have 0.15 to 0.4 of it, and some lie between.", "The hybrid's gaps of these glasses can miss those of real films by about 2 eV either way. Silica's is 9.9 eV against a measured 8.9 (Afanas'ev and Stesmans, 2000)."], "this_stack": {"electron_barrier_ev": 1.711, "hole_barrier_ev": 4.455, "r2scan_gap_at_one_k_point_ev": 2.01}, "mean_of_all_stacks": {"electron_barrier_ev": 2.679, "hole_barrier_ev": 3.487, "percent_with_a_gap": 100.0}, "partly_crystallised": false, "strongest_bragg_peak_of_the_cations": 0.155, "mean_atom_of_the_channel_faces": {"bonds_to_insulator_anions": 2.062, "bonds_to_insulator_cations": 0.062, "bonds_along_the_face": 0.0, "share_with_under_four_bonds": 0.062}, "largest_force_left_ev_angstrom": 0.507, "quench_ps": 13.8, "structure_from_learned_potential": {"lattice_angstrom": [[11.115, 0.0, 0.0], [0.0, 11.115, 0.0], [0.0, 0.0, 33.615]], "sites_fractional": [["Ga", 0.0438, 0.0233, 0.4189], ["Ga", 0.2383, 0.253, 0.4214], ["Ga", 0.984, 0.4715, 0.4132], ["Ga", 0.274, 0.7865, 0.4165], ["Ga", 0.4834, 0.0021, 0.4059], ["Ga", 0.7761, 0.2418, 0.4186], ["Ga", 0.537, 0.5154, 0.4064], ["Ga", 0.7285, 0.7569, 0.4116], ["P", 0.1274, 0.3748, 0.3734], ["As", 0.3602, 0.1385, 0.3707], ["P", 0.1363, 0.8844, 0.3736], ["As", 0.3772, 0.6292, 0.3757], ["P", 0.6367, 0.3605, 0.3749], ["As", 0.8866, 0.1154, 0.3734], ["P", 0.619, 0.8806, 0.3694], ["As", 0.8773, 0.6312, 0.3759], ["Ga", 0.0058, 0.2495, 0.3318], ["Ga", 0.2459, 0.0054, 0.3297], ["Ga", 0.0086, 0.7531, 0.3332], ["Ga", 0.2451, 0.5013, 0.3324], ["Ga", 0.5045, 0.2494, 0.3318], ["Ga", 0.7497, 0.0038, 0.3307], ["Ga", 0.5034, 0.748, 0.3299], ["Ga", 0.7505, 0.5022, 0.3326], ["P", 0.125, 0.125, 0.2893], ["As", 0.375, 0.375, 0.2893], ["P", 0.125, 0.625, 0.2893], ["As", 0.375, 0.875, 0.2893], ["P", 0.625, 0.125, 0.2893], ["As", 0.875, 0.375, 0.2893], ["P", 0.625, 0.625, 0.2893], ["As", 0.875, 0.875, 0.2893], ["Ga", 0.0044, 0.0, 0.248], ["Ga", 0.2456, 0.25, 0.248], ["Ga", 0.0044, 0.5, 0.248], ["Ga", 0.2456, 0.75, 0.248], ["Ga", 0.5044, 0.0, 0.248], ["Ga", 0.7456, 0.25, 0.248], ["Ga", 0.5044, 0.5, 0.248], ["Ga", 0.7456, 0.75, 0.248], ["P", 0.125, 0.375, 0.2067], ["As", 0.375, 0.125, 0.2067], ["P", 0.125, 0.875, 0.2067], ["As", 0.375, 0.625, 0.2067], ["P", 0.625, 0.375, 0.2067], ["As", 0.875, 0.125, 0.2067], ["P", 0.625, 0.875, 0.2067], ["As", 0.875, 0.625, 0.2067], ["Ga", 0.0044, 0.25, 0.1653], ["Ga", 0.2456, 0.0, 0.1653], ["Ga", 0.0044, 0.75, 0.1653], ["Ga", 0.2456, 0.5, 0.1653], ["Ga", 0.5044, 0.25, 0.1653], ["Ga", 0.7456, 0.0, 0.1653], ["Ga", 0.5044, 0.75, 0.1653], ["Ga", 0.7456, 0.5, 0.1653], ["P", 0.125, 0.125, 0.124], ["As", 0.375, 0.375, 0.124], ["P", 0.125, 0.625, 0.124], ["As", 0.375, 0.875, 0.124], ["P", 0.625, 0.125, 0.124], ["As", 0.875, 0.375, 0.124], ["P", 0.625, 0.625, 0.124], ["As", 0.875, 0.875, 0.124], ["Ga", 0.0067, 0.0027, 0.0853], ["Ga", 0.2444, 0.25, 0.0799], ["Ga", 0.007, 0.5057, 0.081], ["Ga", 0.2404, 0.7539, 0.084], ["Ga", 0.5042, 0.0013, 0.0812], ["Ga", 0.7494, 0.2464, 0.0836], ["Ga", 0.505, 0.5023, 0.0858], ["Ga", 0.746, 0.7453, 0.0801], ["P", 0.1267, 0.3833, 0.0381], ["As", 0.3807, 0.1268, 0.0364], ["P", 0.1289, 0.8892, 0.0437], ["As", 0.3711, 0.6239, 0.0475], ["P", 0.6308, 0.3852, 0.0476], ["As", 0.8781, 0.1161, 0.0446], ["P", 0.613, 0.8639, 0.0391], ["As", 0.8886, 0.6365, 0.0353], ["Ga", 0.9835, 0.2626, 0.0038], ["Ga", 0.2607, 0.9838, 0.9965], ["Ga", 0.9969, 0.8047, 0.9972], ["Ga", 0.2756, 0.4967, 0.9994], ["Ga", 0.5104, 0.2744, 0.0031], ["Ga", 0.7406, 0.9866, 0.0024], ["Ga", 0.4688, 0.7478, 0.9993], ["Ga", 0.7658, 0.4848, 0.0029], ["O", 0.0454, 0.4922, 0.4637], ["Si", 0.3411, 0.3883, 0.5031], ["Hf", 0.9493, 0.339, 0.7323], ["O", 0.9515, 0.6451, 0.8379], ["Hf", 0.5172, 0.6924, 0.5585], ["O", 0.5557, 0.978, 0.4918], ["O", 0.8085, 0.4321, 0.7166], ["O", 0.2177, 0.0606, 0.7115], ["Si", 0.3776, 0.7849, 0.8702], ["O", 0.1527, 0.7464, 0.5378], ["O", 0.1842, 0.9827, 0.7972], ["O", 0.498, 0.4134, 0.8884], ["O", 0.45, 0.0678, 0.6936], ["O", 0.6652, 0.1429, 0.9966], ["Si", 0.3122, 0.6506, 0.8019], ["O", 0.8166, 0.9295, 0.7556], ["O", 0.0975, 0.7918, 0.9547], ["O", 0.9551, 0.2585, 0.5108], ["Si", 0.0168, 0.3109, 0.6231], ["O", 0.6333, 0.6114, 0.4364], ["O", 0.8353, 0.5896, 0.481], ["O", 0.7068, 0.0316, 0.872], ["Si", 0.4265, 0.9052, 0.4906], ["O", 0.8027, 0.1567, 0.9329], ["O", 0.7346, 0.616, 0.6719], ["O", 0.3411, 0.2363, 0.7411], ["O", 0.9625, 0.2553, 0.86], ["O", 0.9336, 0.2001, 0.6057], ["Hf", 0.5721, 0.9784, 0.9076], ["O", 0.9656, 0.4441, 0.6158], ["Hf", 0.2143, 0.9849, 0.5592], ["O", 0.6032, 0.558, 0.7322], ["O", 0.5015, 0.8259, 0.8906], ["O", 0.9176, 0.3835, 0.7948], ["O", 0.724, 0.1059, 0.712], ["O", 0.3273, 0.8326, 0.977], ["O", 0.1004, 0.4398, 0.8539], ["Si", 0.6051, 0.3342, 0.5253], ["Si", 0.9877, 0.7419, 0.7283], ["Si", 0.2796, 0.2687, 0.5848], ["O", 0.6866, 0.8822, 0.6574], ["O", 0.0655, 0.8493, 0.7461], ["Si", 0.6905, 0.5005, 0.6974], ["O", 0.4159, 0.6656, 0.7684], ["Si", 0.2168, 0.718, 0.5806], ["O", 0.2377, 0.527, 0.7943], ["O", 0.7718, 0.0449, 0.5372], ["Si", 0.9728, 0.0582, 0.5986], ["O", 0.0844, 0.0413, 0.6296], ["O", 0.0318, 0.0371, 0.5541], ["O", 0.621, 0.0993, 0.6199], ["O", 0.5569, 0.1247, 0.4329], ["O", 0.7768, 0.8038, 0.8205], ["Hf", 0.8672, 0.9852, 0.9203], ["O", 0.7499, 0.3839, 0.8494], ["Si", 0.9935, 0.5686, 0.589], ["Si", 0.9023, 0.7817, 0.8446], ["O", 0.729, 0.7916, 0.4641], ["O", 0.4397, 0.7788, 0.5112], ["O", 0.3915, 0.0137, 0.7656], ["O", 0.3175, 0.9781, 0.5121], ["O", 0.1359, 0.1422, 0.4393], ["O", 0.2386, 0.6028, 0.9593], ["Si", 0.103, 0.2951, 0.8568], ["Si", 0.1123, 0.8599, 0.7926], ["O", 0.6063, 0.3089, 0.955], ["O", 0.9811, 0.627, 0.7548], ["Si", 0.5631, 0.6444, 0.7684], ["Hf", 0.8066, 0.7484, 0.645], ["O", 0.3835, 0.3335, 0.6103], ["O", 0.2299, 0.0646, 0.9505], ["O", 0.5738, 0.2098, 0.8407], ["O", 0.3479, 0.1075, 0.8366], ["Si", 0.3517, 0.0959, 0.727], ["O", 0.8808, 0.8341, 0.8883], ["O", 0.3939, 0.894, 0.441], ["O", 0.6986, 0.5304, 0.9569], ["O", 0.8314, 0.3313, 0.9848], ["O", 0.6172, 0.406, 0.6706], ["O", 0.2778, 0.3102, 0.5386], ["O", 0.0653, 0.2388, 0.9583], ["O", 0.287, 0.123, 0.5847], ["Si", 0.2324, 0.7439, 0.9484], ["Si", 0.3256, 0.9961, 0.8078], ["O", 0.1813, 0.7185, 0.4528], ["Si", 0.7116, 0.8779, 0.7858], ["O", 0.1898, 0.2318, 0.8922], ["O", 0.0183, 0.2783, 0.6735], ["Si", 0.6126, 0.1061, 0.4768], ["O", 0.9311, 0.9932, 0.6923], ["O", 0.9688, 0.9798, 0.4641], ["O", 0.2714, 0.7778, 0.9027], ["Si", 0.6765, 0.1073, 0.8312], ["O", 0.5711, 0.1986, 0.5107], ["O", 0.3477, 0.6605, 0.5788], ["O", 0.6185, 0.8273, 0.5794], ["O", 0.5939, 0.5691, 0.8086], ["O", 0.6289, 0.3293, 0.5727], ["Hf", 0.5442, 0.4076, 0.6158], ["O", 0.0021, 0.8664, 0.8224], ["O", 0.2308, 0.8556, 0.5979], ["O", 0.1049, 0.4013, 0.7515], ["O", 0.1654, 0.2496, 0.8157], ["O", 0.4097, 0.4064, 0.9799], ["Si", 0.7076, 0.6532, 0.4798], ["O", 0.1944, 0.7403, 0.7993], ["Hf", 0.4025, 0.2292, 0.8714], ["O", 0.3729, 0.657, 0.8459], ["O", 0.8873, 0.6637, 0.601], ["O", 0.5619, 0.5697, 0.6005], ["Hf", 0.266, 0.3429, 0.7801], ["O", 0.6856, 0.9436, 0.9484], ["Si", 0.8549, 0.3024, 0.831], ["O", 0.8917, 0.922, 0.9768], ["O", 0.1521, 0.301, 0.6075], ["Hf", 0.897, 0.4243, 0.4974], ["O", 0.9399, 0.1592, 0.7407], ["Hf", 0.6114, 0.0356, 0.6728], ["O", 0.0002, 0.5291, 0.542], ["O", 0.3281, 0.3291, 0.4593], ["Si", 0.125, 0.1413, 0.9298], ["O", 0.4675, 0.1206, 0.9113], ["O", 0.7233, 0.382, 0.5038], ["Hf", 0.5354, 0.4905, 0.9432], ["Hf", 0.0701, 0.0973, 0.684], ["O", 0.3637, 0.8797, 0.8333], ["O", 0.2807, 0.5204, 0.504], ["Si", 0.731, 0.2345, 0.9647], ["O", 0.4069, 0.3558, 0.8192], ["Hf", 0.0423, 0.5281, 0.8054], ["O", 0.6231, 0.7795, 0.765], ["O", 0.6301, 0.6277, 0.5183], ["O", 0.4826, 0.4104, 0.5147], ["O", 0.7562, 0.1385, 0.4652], ["Hf", 0.5781, 0.4143, 0.8362], ["O", 0.121, 0.6279, 0.6038], ["O", 0.867, 0.9605, 0.6078], ["Hf", 0.9082, 0.0929, 0.5032], ["O", 0.0273, 0.0535, 0.9096], ["O", 0.6398, 0.9988, 0.8005], ["O", 0.7916, 0.1798, 0.8136], ["O", 0.4878, 0.6542, 0.956], ["Si", 0.8473, 0.0469, 0.7272], ["Hf", 0.6999, 0.9805, 0.5845], ["O", 0.9417, 0.7503, 0.685], ["O", 0.8719, 0.3652, 0.4365], ["Hf", 0.1388, 0.6157, 0.4962]]}, "structure_after_r2scan": {"lattice_angstrom": [[11.115, 0.0, 0.0], [0.0, 11.115, 0.0], [0.0, 0.0, 33.615]], "sites_fractional": [["Ga", 0.0456, 0.0288, 0.4152], ["Ga", 0.2418, 0.2558, 0.4207], ["Ga", 0.9842, 0.4769, 0.4124], ["Ga", 0.2745, 0.7861, 0.4181], ["Ga", 0.4876, 0.9903, 0.4093], ["Ga", 0.7739, 0.2536, 0.4157], ["Ga", 0.5309, 0.5141, 0.4051], ["Ga", 0.7273, 0.7562, 0.4104], ["P", 0.128, 0.3768, 0.3732], ["As", 0.3679, 0.1335, 0.3737], ["P", 0.1394, 0.8839, 0.3737], ["As", 0.374, 0.6308, 0.3757], ["P", 0.6328, 0.3627, 0.3733], ["As", 0.8856, 0.1211, 0.3725], ["P", 0.6184, 0.8785, 0.3685], ["As", 0.8777, 0.6341, 0.3754], ["Ga", 0.0075, 0.2511, 0.3312], ["Ga", 0.2492, 0.0072, 0.3303], ["Ga", 0.0104, 0.7548, 0.3327], ["Ga", 0.2448, 0.5021, 0.3318], ["Ga", 0.503, 0.2467, 0.3313], ["Ga", 0.7498, 0.0049, 0.3306], ["Ga", 0.5022, 0.7469, 0.3295], ["Ga", 0.7505, 0.5039, 0.332], ["P", 0.125, 0.125, 0.2893], ["As", 0.375, 0.375, 0.2893], ["P", 0.125, 0.625, 0.2893], ["As", 0.375, 0.875, 0.2893], ["P", 0.625, 0.125, 0.2893], ["As", 0.875, 0.375, 0.2893], ["P", 0.625, 0.625, 0.2893], ["As", 0.875, 0.875, 0.2893], ["Ga", 0.0044, 0.0, 0.248], ["Ga", 0.2456, 0.25, 0.248], ["Ga", 0.0044, 0.5, 0.248], ["Ga", 0.2456, 0.75, 0.248], ["Ga", 0.5044, 0.0, 0.248], ["Ga", 0.7456, 0.25, 0.248], ["Ga", 0.5044, 0.5, 0.248], ["Ga", 0.7456, 0.75, 0.248], ["P", 0.125, 0.375, 0.2067], ["As", 0.375, 0.125, 0.2067], ["P", 0.125, 0.875, 0.2067], ["As", 0.375, 0.625, 0.2067], ["P", 0.625, 0.375, 0.2067], ["As", 0.875, 0.125, 0.2067], ["P", 0.625, 0.875, 0.2067], ["As", 0.875, 0.625, 0.2067], ["Ga", 0.0044, 0.25, 0.1653], ["Ga", 0.2456, 0.0, 0.1653], ["Ga", 0.0044, 0.75, 0.1653], ["Ga", 0.2456, 0.5, 0.1653], ["Ga", 0.5044, 0.25, 0.1653], ["Ga", 0.7456, 0.0, 0.1653], ["Ga", 0.5044, 0.75, 0.1653], ["Ga", 0.7456, 0.5, 0.1653], ["P", 0.125, 0.125, 0.124], ["As", 0.375, 0.375, 0.124], ["P", 0.125, 0.625, 0.124], ["As", 0.375, 0.875, 0.124], ["P", 0.625, 0.125, 0.124], ["As", 0.875, 0.375, 0.124], ["P", 0.625, 0.625, 0.124], ["As", 0.875, 0.875, 0.124], ["Ga", 0.0064, 0.0026, 0.0845], ["Ga", 0.2433, 0.248, 0.0792], ["Ga", 0.0075, 0.504, 0.0803], ["Ga", 0.2402, 0.7526, 0.0836], ["Ga", 0.503, 0.0015, 0.0808], ["Ga", 0.7501, 0.2435, 0.0831], ["Ga", 0.5061, 0.5013, 0.0851], ["Ga", 0.7458, 0.7435, 0.0801], ["P", 0.1228, 0.3772, 0.0361], ["As", 0.3761, 0.1223, 0.0344], ["P", 0.1238, 0.8834, 0.0423], ["As", 0.3679, 0.62, 0.0467], ["P", 0.6286, 0.3787, 0.0462], ["As", 0.8731, 0.1093, 0.0426], ["P", 0.6086, 0.8599, 0.0395], ["As", 0.8848, 0.6304, 0.0344], ["Ga", 0.9767, 0.2547, 0.0015], ["Ga", 0.2535, 0.9768, 0.9948], ["Ga", 0.9901, 0.7969, 0.9955], ["Ga", 0.2736, 0.491, 0.9984], ["Ga", 0.5069, 0.2704, 0.0008], ["Ga", 0.7308, 0.9791, 0.0], ["Ga", 0.465, 0.7456, 0.999], ["Ga", 0.7643, 0.4746, 0.0014], ["O", 0.0406, 0.5028, 0.4633], ["Si", 0.3344, 0.3867, 0.5036], ["Hf", 0.9161, 0.3288, 0.7275], ["O", 0.9219, 0.6222, 0.8293], ["Hf", 0.4959, 0.6706, 0.5579], ["O", 0.54, 0.9737, 0.5073], ["O", 0.7646, 0.406, 0.7126], ["O", 0.1874, 0.0492, 0.7043], ["Si", 0.3564, 0.7514, 0.8633], ["O", 0.1396, 0.756, 0.5395], ["O", 0.1588, 0.9289, 0.7831], ["O", 0.5016, 0.4456, 0.8868], ["O", 0.42, 0.049, 0.6855], ["O", 0.657, 0.134, 0.9938], ["Si", 0.2818, 0.6186, 0.7972], ["O", 0.7713, 0.9265, 0.753], ["O", 0.0933, 0.7827, 0.9536], ["O", 0.9583, 0.2656, 0.5068], ["Si", 0.9877, 0.3068, 0.6187], ["O", 0.6317, 0.61, 0.4334], ["O", 0.8225, 0.5948, 0.4823], ["O", 0.682, 0.011, 0.8704], ["Si", 0.4104, 0.9063, 0.4954], ["O", 0.791, 0.1385, 0.9304], ["O", 0.6905, 0.5712, 0.6608], ["O", 0.3229, 0.2042, 0.7405], ["O", 0.9312, 0.2311, 0.8548], ["O", 0.8995, 0.205, 0.598], ["Hf", 0.551, 0.9397, 0.9042], ["O", 0.9424, 0.4436, 0.6137], ["Hf", 0.1774, 0.9656, 0.5554], ["O", 0.5685, 0.5468, 0.7258], ["O", 0.4878, 0.7935, 0.8777], ["O", 0.8862, 0.3608, 0.7899], ["O", 0.6932, 0.0866, 0.6997], ["O", 0.3238, 0.8285, 0.9737], ["O", 0.0788, 0.4058, 0.8447], ["Si", 0.5984, 0.33, 0.5284], ["Si", 0.9423, 0.6869, 0.7185], ["Si", 0.2469, 0.2551, 0.5801], ["O", 0.6448, 0.8484, 0.6633], ["O", 0.0156, 0.7909, 0.7404], ["Si", 0.6477, 0.4725, 0.693], ["O", 0.382, 0.6491, 0.764], ["Si", 0.197, 0.7202, 0.5837], ["O", 0.2208, 0.4905, 0.7868], ["O", 0.7412, 0.0414, 0.5192], ["Si", 0.9295, 0.0611, 0.5923], ["O", 0.0322, 0.0349, 0.6255], ["O", 0.9972, 0.0326, 0.5494], ["O", 0.5757, 0.0514, 0.6069], ["O", 0.567, 0.0878, 0.4416], ["O", 0.7488, 0.7845, 0.8158], ["Hf", 0.8457, 0.9647, 0.9174], ["O", 0.7184, 0.3598, 0.8447], ["Si", 0.972, 0.5686, 0.5878], ["Si", 0.8738, 0.7593, 0.8396], ["O", 0.7136, 0.7947, 0.4631], ["O", 0.4168, 0.7826, 0.5187], ["O", 0.3641, 0.9735, 0.7552], ["O", 0.2902, 0.9753, 0.5105], ["O", 0.1329, 0.1488, 0.4373], ["O", 0.2409, 0.5964, 0.9576], ["Si", 0.0734, 0.2614, 0.8512], ["Si", 0.0735, 0.8144, 0.7846], ["O", 0.601, 0.3022, 0.9516], ["O", 0.9548, 0.562, 0.7407], ["Si", 0.5287, 0.624, 0.7641], ["Hf", 0.7381, 0.7162, 0.6351], ["O", 0.3525, 0.3102, 0.6073], ["O", 0.2129, 0.051, 0.9483], ["O", 0.5399, 0.1845, 0.8387], ["O", 0.3171, 0.0544, 0.8272], ["Si", 0.3244, 0.0701, 0.7203], ["O", 0.8582, 0.8127, 0.8836], ["O", 0.397, 0.8867, 0.4453], ["O", 0.702, 0.5263, 0.9555], ["O", 0.8246, 0.3196, 0.9815], ["O", 0.5655, 0.3741, 0.6707], ["O", 0.2599, 0.3024, 0.5347], ["O", 0.049, 0.2249, 0.9544], ["O", 0.2421, 0.11, 0.5796], ["Si", 0.2286, 0.7367, 0.9464], ["Si", 0.2975, 0.9461, 0.7965], ["O", 0.1829, 0.721, 0.4555], ["Si", 0.6759, 0.8601, 0.783], ["O", 0.1632, 0.202, 0.887], ["O", 0.9876, 0.2679, 0.6679], ["Si", 0.6323, 0.0929, 0.485], ["O", 0.9051, 0.9674, 0.691], ["O", 0.9687, 0.985, 0.4604], ["O", 0.2623, 0.7639, 0.8995], ["Si", 0.6447, 0.0845, 0.8296], ["O", 0.5682, 0.2008, 0.5094], ["O", 0.3267, 0.6598, 0.5825], ["O", 0.6223, 0.7871, 0.5833], ["O", 0.5543, 0.5375, 0.802], ["O", 0.6151, 0.3094, 0.576], ["Hf", 0.5109, 0.3837, 0.6146], ["O", 0.9741, 0.8428, 0.8169], ["O", 0.2071, 0.8576, 0.6009], ["O", 0.0811, 0.3581, 0.7494], ["O", 0.1372, 0.2038, 0.8122], ["O", 0.4097, 0.4048, 0.9792], ["Si", 0.6938, 0.6548, 0.4779], ["O", 0.147, 0.6884, 0.7945], ["Hf", 0.3598, 0.1741, 0.8634], ["O", 0.3341, 0.6195, 0.8424], ["O", 0.8608, 0.6592, 0.596], ["O", 0.5339, 0.5459, 0.5983], ["Hf", 0.2362, 0.3061, 0.7782], ["O", 0.6656, 0.9254, 0.9463], ["Si", 0.823, 0.2799, 0.8258], ["O", 0.8775, 0.907, 0.9738], ["O", 0.1207, 0.2975, 0.601], ["Hf", 0.8885, 0.4295, 0.4964], ["O", 0.8991, 0.1486, 0.7324], ["Hf", 0.5777, 0.0078, 0.6633], ["O", 0.9918, 0.5308, 0.541], ["O", 0.3306, 0.3372, 0.4583], ["Si", 0.1035, 0.1208, 0.9276], ["O", 0.4402, 0.076, 0.9039], ["O", 0.7189, 0.3876, 0.5108], ["Hf", 0.5367, 0.4923, 0.9428], ["Hf", 0.0324, 0.0844, 0.6808], ["O", 0.332, 0.8294, 0.8222], ["O", 0.2761, 0.521, 0.5062], ["Si", 0.7233, 0.2234, 0.9615], ["O", 0.366, 0.3206, 0.8244], ["Hf", 0.0224, 0.505, 0.7992], ["O", 0.59, 0.7583, 0.7629], ["O", 0.6048, 0.6284, 0.5138], ["O", 0.4727, 0.4059, 0.5203], ["O", 0.7605, 0.1635, 0.4624], ["Hf", 0.5438, 0.3925, 0.8357], ["O", 0.097, 0.63, 0.6043], ["O", 0.8131, 0.9743, 0.5953], ["Hf", 0.9066, 0.103, 0.4967], ["O", 0.0077, 0.0304, 0.9077], ["O", 0.5992, 0.9743, 0.801], ["O", 0.7577, 0.1557, 0.8096], ["O", 0.4939, 0.659, 0.955], ["Si", 0.8093, 0.0292, 0.7208], ["Hf", 0.6547, 0.959, 0.5661], ["O", 0.8754, 0.7152, 0.6796], ["O", 0.8649, 0.3794, 0.4351], ["Hf", 0.134, 0.6172, 0.4977]]}, "definitions": "The barrier for holes is the channel's valence edge less the insulator's, and that for electrons is the insulator's conduction edge less the channel's. By our own rule, the glass's valence edge passes over one filled level for every 20 anions, which in oxides usually puts it 0.2 to 0.7 eV under the highest, and with nitrogen can put it further. Its conduction edge passes over up to as many empty levels that are spread over fewer than ten atoms.", "run_times": ["r²SCAN and HSE06 on the channel's crystal in our DFT code (8 atoms): 49 s on 16 vCPUs (AMD EPYC).", "melt, quench and vibrations of the glass with PET-MAD, 6 runs (105 atoms): 2,410 to 2,754 s each on 4 vCPUs (AMD EPYC).", "r²SCAN relaxation of the glass in our DFT code, 6 runs (105 atoms): 123 to 707 s each on 16 vCPUs (AMD EPYC, Intel Xeon).", "levels of the glass in our DFT code, once with HSE06 and twice with dielectric-dependent PBE0, 6 runs (105 atoms): 325 to 522 s each on 16 vCPUs (AMD EPYC).", "melt and quench of the insulator on the channel with PET-MAD, 10 runs (235 atoms): 543 to 1,776 s each on 16 vCPUs (AMD EPYC, Intel Xeon).", "r²SCAN relaxation of the stack in our DFT code, 10 runs (235 atoms): 222 to 761 s each on 16 vCPUs (AMD EPYC, Intel Xeon)."]}